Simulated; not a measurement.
{"formula": "LaZnSn", "space_group": "P6_3/mmc", "property": "plasma frequency and Fermi velocity", "method": {"name": "r²SCAN", "program": "The DFT code and BoltzTraP2 26.3.1", "known_error": "In our tests on 28 metals, its plasma frequencies missed the measured ones by 13% in the median and were mostly too high, most of all in the magnets Fe and FeSn, at 1.7 and 2.6 times the measured."}, "notes": ["BoltzTraP2 interpolated the bands from 2400 irreducible k-points. The sums over the Fermi surface are at 300 K, without spin–orbit coupling. The plasma frequency is Drude's, unscreened. All electrons are taken to have one mean free path λ, which isn't calculated. Correlations that make electrons heavier are left out."], "values": {"plasma_frequency_eV": 1.52, "rms_fermi_velocity_1e5_m_per_s": 3.98, "resistivity_times_mean_free_path_1e-16_ohm_m2": 88.2, "lowest_plasma_frequency_eV": 1.16, "highest_plasma_frequency_eV": 1.68, "resistivity_times_mean_free_path_along_best_axis_1e-16_ohm_m2": 75.0, "resistivity_times_mean_free_path_along_worst_axis_1e-16_ohm_m2": 136}, "structure": {"cell": {"a": 4.581, "c": 17.359}, "sites": [["La", "2a", 0, 0, 0], ["La", "2b", 0, 0, 0.25], ["Zn", "4f", "1/3", "2/3", 0.1557], ["Sn", "4f", "1/3", "2/3", 0.617]], "relaxed_in": "r²SCAN", "starting_structure": "a calculated one from the Materials Project"}, "ground_state": {"method": "r²SCAN", "program": "dft", "energy_above_hull_meV_per_atom": 0, "magnetic_order": "none"}, "notes_on_the_results": {"notes": ["The plasma frequency is 1.68 eV in the ab plane and 1.16 along c, with a root mean square of 1.52.", "The resistivity times λ is 75.0 × 10⁻¹⁶ Ω m² in the ab plane and 136 along c, with a harmonic mean of 88.2."]}, "run_times": {"this_property": ["r²SCAN single point with band energies (12 atoms, 243 k-points, bands at 28 k-points): 20 s on 4 vCPUs (AMD EPYC).", "r²SCAN single point with band energies, 11 runs (12 atoms, 243 k-points): from 12 s (bands at 72 k-points) to 59 s (bands at 1,200 k-points) on 16 vCPUs, summing to 6.2 min.", "BoltzTraP2, band interpolation and Boltzmann transport, 6 runs (12 atoms): from 2 s (6 bands, 28 irreducible k-points) to 54 s (8 bands, 2,400 irreducible k-points) on 4 vCPUs (AMD EPYC), summing to 74 s.", "Together these used 1.8 vCPU-hours."]}}